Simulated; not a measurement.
{"formula": "Ti4FeCo3", "space_group": "P4/mmm", "property": "Bader charges", "method": {"name": "r²SCAN, with Bader's analysis of the density", "program": "our DFT code", "known_error": "In our tests on over 100 crystals, our DFT code's and VASP's mean charges of an element differed by 0.01 e in the median, and by about 0.3 e at most, in perchlorates, where our DFT code's match a calculation with all the electrons."}, "notes": ["A Bader charge is not an oxidation state: in a salt it's usually smaller, and in an alloy it also counts how the atoms share the space.", "Our own script averages the atoms' charges, and gives any maximum of the density on a bond between two like atoms of a non-metal or metalloid to those atoms.", "Electrons between the atoms, as in an electride, count as an atom's unless the density has a maximum there.", "The remaining notes are on the crystal's structure and ground state.", "r²SCAN can give a metal moments that are too large, or that the real one lacks, and can choose the wrong order."], "structure": {"cell": {"a": 4.222, "c": 5.971}, "sites": [["Ti", "4i", 0, 0.5, 0.2481], ["Fe", "1a", 0, 0, 0], ["Co", "1b", 0, 0, 0.5], ["Co", "1c", 0.5, 0.5, 0], ["Co", "1d", 0.5, 0.5, 0.5]], "relaxed_in": "r²SCAN", "starting_structure": "a calculated one from the Alexandria database"}, "values": {"mean_charges_e": {"Ti": 1.31, "Fe": -1.29, "Co": -1.31}, "mean_basin_volumes_Å3": {"Ti": 9.9, "Fe": 16.7, "Co": 16.7}}, "ground_state": {"method": "r²SCAN", "program": "our DFT code", "energy_above_hull_meV_per_atom": 0, "magnetic_order": "ferromagnetic"}, "run_times": {"this_property": ["Our DFT code, r²SCAN single point with Bader charges (8 atoms, 810 k-points, spin-polarised): 80 s on 4 vCPUs (AMD EPYC)."]}}